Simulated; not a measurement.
{"formula": "MgPt3Si", "space_group": "Cm", "property": "optical response and colour of a metal", "method": {"name": "r²SCAN", "program": "dft", "known_error": "In our tests on 21 metals, its reflectance near 633 nm missed the measured one by 4 percentage points in the median, but by 19 to 28 in copper, TiN and AuAl₂, and in an earlier test by 38 in VN."}, "notes": ["The spectrum is that of independent particles, without local fields or spin–orbit coupling. The free electrons' damping isn't calculated, but taken as 0.1 eV. The transitions between bands are smeared by 0.1 eV, and their lifetimes, which would smooth peaks and dips, are left out.", "A reflectance is a flat surface's at normal incidence, and the colour is that of its mirror reflection in daylight. They and ε are means over polarisations. The film is free-standing and has that mean ε, and the sunlight is AM1.5G. The sphere is far smaller than the wavelength, and a value for a range is a mean over photon energy.", "The lowest plasmon is taken as the first energy at which ε₁ rises through zero with an ε₂ under 2, or under 5 if that zero is sharp. The strongest peak of energy loss can lie far higher. Over 8 eV ε₁ often grazes zero, so the plasmon can be many eV wide, and another zero could have counted. Its energy hasn't been tested against measurement."], "structure": {"cell": {"a": 9.63, "b": 5.531, "c": 7.386, "beta": 122.22}, "sites": [["Mg", "2a", 0, 0, 0], ["Mg", "2a", 0.1435, 0, 0.6472], ["Pt", "2a", 0.4886, 0, 0.9996], ["Pt", "2a", 0.5625, 0, 0.4357], ["Pt", "4b", 0.2858, 0.2425, 0.0829], ["Pt", "4b", 0.3774, 0.2496, 0.6113], ["Si", "2a", 0.6212, 0, 0.7843], ["Si", "2a", 0.7489, 0, 0.3128]], "relaxed_in": "r²SCAN", "starting_structure": "a calculated one from the Alexandria database"}, "values": {"unscreened_plasma_energy_of_free_electrons_eV": 3.48, "least_unscreened_plasma_energy_over_polarisations_eV": 3.04, "polarisation_of_plasmon_and_onset": "in the direction in which the crystal conducts best", "lowest_plasmon_eV": 17.19, "interband_onset_eV": null, "reflectance_percent": {"450 nm": 54, "550 nm": 57, "633 nm": 58, "650 nm": 59}, "permittivity_at_633_nm": {"ε1": -3.6, "ε2": 21}, "interband_ε2": {"0.5 eV": 64, "0.75 eV": 51, "1 eV": 41, "1.25 eV": 35, "1.5 eV": 31, "2 eV": 21, "3 eV": 11, "5 eV": 6.5}, "plasmonic_quality_−ε1/ε2_at_633_nm": 0.17, "colour_CIELAB": {"L*": 80, "a*": 0, "b*": 3, "C*": 3}, "sunlight_absorbed_by_an_opaque_piece_percent": 40, "daylight_through_a_10_nm_film_percent": 24, "width_of_hyperbolic_range_eV": 0.0, "absorption_of_a_small_sphere_in_water_um2_per_um3": {"400 to 700 nm": 18, "700 to 1350 nm": 4.3}, "mean_interband_ε2_from_800_to_2500_nm": 43}, "ground_state": {"method": "r²SCAN", "program": "dft", "energy_above_hull_meV_per_atom": 87, "magnetic_order": "none"}, "notes_on_the_results": {"notes": ["The free electrons' plasma energy is 3.48 eV (3.8 nearly perpendicular to the ab plane, 3.5 at 6° from a and 3.0 along b). The plasmon is given for light polarised in the direction in which the crystal conducts best. That polarisation's ε₁ first rises through zero at 5.36 eV, but with an ε₂ of 6.4 that is too damped to count as a plasmon. The lowest zero that is sharp, or has little loss, is the plasmon at 17.19 eV.", "For light polarised in the direction in which the crystal conducts best, the ε₂ of the transitions between bands is already over 1 at 0.3 eV, the lowest energy that is looked at, so no onset is given. A clear window, in which it stays under 1 just above the plasmon, is looked for only where the plasmon lies under 5 eV.", "At 633 nm, depending on the polarisation, the reflectance runs from 57 to 60%, a contrast of 4 points by the unrounded values.", "The absorption of a small sphere of it in water has no strong, clear peak between 0.5 and 5 eV, but rises to 62 μm² per μm³ by 5 eV. The sphere's plasmon needs ε₁ near −3.5 and a small ε₂.", "From 4.49 eV to 8 eV, the highest that is looked at, ε₁ is negative for one polarisation and positive for another, and that is the widest of several such stretches. But to count as hyperbolic it has to be larger in size than ε₂ in both, and no such range is 0.05 eV wide. Within that stretch it comes nearest at 5.98 eV, where ε is −0.72 + 6.1i at 19° from c and 0.67 + 5.6i at 13° from a."]}, "run_times": {"this_property": ["r²SCAN single point with independent-particle optics (10 atoms, 384 k-points, 149 bands, k·p interpolation between the k-points): 74 s on 16 vCPUs (AMD EPYC)."]}}